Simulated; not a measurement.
{"formula": "CrF6", "space_group": "R-3", "property": "relaxed structure and formation energy", "method": {"name": "r²SCAN+rVV10", "program": "dft", "known_error": "On crystals of molecules or chains in our tests, it missed measured formation enthalpies by 0.07 eV per atom and volumes by 3% on average; but in 131 F-rich crystals, r²SCAN+rVV10, mostly without a U, made every volume smaller than the measured one, by 6% on average. Its competing phases and elements may have used any of our builds. Put on one zero, their energies agreed within 0.13 meV per atom in nine of ten, but about one magnetic run in fifty ended in another state."}, "notes": ["The hull is built from a list of measured and predicted phases of these elements, in the same method. Most of those were relaxed by a learned potential and then loosely by DFT, which in a few left the potential's cell as it was.", "In our tests the cohesive energies of 22 transition metals missed by 0.4 eV per atom on average, and a compound carries its elements' errors in proportion.", "The cohesive energy is relative to free atoms, and not to free molecules.", "The formation energy is relative to antiferromagnetic bcc Cr and F₂ molecules.", "The relaxed crystal is itself among the listed phases, one from the Materials Project.", "In a crystal of molecules, the gap in r²SCAN+rVV10 was typically 35 to 45% narrower than by G₀W₀ in our tests."], "caution": "Some of these results are doubtful; see the notes after them.", "structure": {"cell": {"a": 4.737, "c": 13.001}, "sites": [["Cr", "3a", 0, 0, 0], ["F", "18f", 0.0035, 0.2992, 0.0767]], "relaxed_in": "r²SCAN+rVV10", "before_relaxation": {"source": "a calculated one from the Materials Project", "space_group": "R-3", "cell": {"a": 4.805, "c": 13.108}, "sites": [["Cr", "3a", 0, 0, 0], ["F", "18f", 0.0054, 0.2975, 0.0765]]}}, "values": {"formation_energy_eV_per_atom": -2.172, "energy_above_hull_meV_per_atom": 0, "cohesive_energy_eV_per_atom": 3.47, "band_gap_eV": 2.11, "gap_is_direct": false, "least_direct_gap_eV": 2.16, "density_g_per_cm3": 3.27, "volume_Å3_per_atom": 12.03, "magnetic_order": "none", "dimensions_of_bonding": 0, "is_polar": false, "nearest_neighbours_Å": {"Cr–F": 1.73}, "neighbours": {"Cr": "6 F at 1.73 Å [CrF₆ octahedron]", "F": "1 Cr at 1.73 Å"}, "lowest_mixture_of_other_formulas": [{"formula": "CrF5", "space_group": "Pbcm", "share_of_atoms": 0.857, "formation_energy_eV_per_atom": -2.439, "structure_is_from": "the Materials Project"}, {"formula": "F2", "space_group": "Cmce", "share_of_atoms": 0.143, "formation_energy_eV_per_atom": -0.092, "structure_is_from": "the Materials Project"}], "energy_above_that_mixture_meV_per_atom": -69}, "notes_on_the_results": {"notes": ["DFT reaches this structure both by itself and after a learned potential has taken the relaxation's first steps. No distortion of lower symmetry was looked for, except any that an order of spins or orbitals brings, so the crystal may be unstable against one.", "The strongest bonds, judged by their lengths, form separate CrF₆ groups, and the shortest contact between those is F–F at 2.76 Å.", "Another structure of this formula, one built by analogy with a form of MoF₆, in space group Pnma, lies 1 meV per atom above the crystal, which counts as a tie, and has nearly the same volume.", "No moments survive from a start with parallel spins.", "The band gap is indirect, from the zone-boundary point k = (0, 0.5, 1) to Γ. The least direct gap lies at the zone-boundary point k = (0, 0.5, 1). Here k is in the reciprocal axes of the conventional cell."]}, "run_times": {"relaxation_and_ground_state": ["r²SCAN+rVV10 single point, 2 runs (7 atoms, spin-polarised): 4 s (100 k-points) and 7 s (98 k-points) on 4 vCPUs.", "r²SCAN+rVV10 relaxation (7 atoms, 98 k-points, 9 steps): 4 s on one H100 GPU.", "r²SCAN+rVV10 relaxation, 4 runs (7 atoms): from 4 s (100 k-points, 2 steps) to 10 s (448 k-points, 2 steps) on 4 vCPUs, summing to 23 s.", "r²SCAN+rVV10 single point with band energies (7 atoms, 100 k-points, bands at 146 k-points): 5 s on 16 vCPUs (AMD EPYC).", "r²SCAN+rVV10 single point with band energies (7 atoms, 100 k-points, bands at 56 k-points): 12 s on 4 vCPUs (Intel Xeon Platinum 8259CL).", "Together these used 4.4 vCPU-minutes and 4 s of an H100."]}}